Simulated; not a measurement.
{"formula": "Sr2SiS4", "space_group": "Pnma", "property": "refractive index and optical absorption", "method": {"name": "r²SCAN by independent particles, moved to HSE06's gap, without excitons, local fields, phonons or spin–orbit coupling", "program": "dft", "known_error": "In our tests on 54 crystals with direct gaps over 1.2 eV, it missed the refractive index measured below the gap by 3% on average, while Abbe numbers were about a quarter too high, and absorption near the edge was often only half the measured."}, "notes": ["The remaining notes are on the crystal's structure and ground state.", "The gap in r²SCAN is typically 20 to 30% too narrow, by our tests."], "caution": "The crystal's structure or ground state is in some doubt; see the notes after the results.", "values": {"refractive_index_at_long_wavelengths": 2.17, "electronic_permittivity": 4.69, "refractive_index_at_589_nm": 2.24, "refractive_index_at_589_nm_by_polarisation": {"along a": 2.27, "along b": 2.25, "along c": 2.2}, "birefringence_at_long_wavelengths": 0.063, "birefringence_at_589_nm": 0.07, "abbe_number": 21, "onset_of_direct_absorption_at_1_per_μm_eV": 4.21, "onset_above_band_gap_eV": 0.19, "onset_of_direct_absorption_at_10_per_μm_eV": 4.78, "direct_absorption_at_589_nm_per_μm": 0, "efficiency_of_an_ideal_solar_cell_0.5_μm_thick_by_direct_absorption_percent": 0.0}, "structure": {"cell": {"a": 8.485, "b": 6.669, "c": 12.085}, "sites": [["Sr", "4c", 0.0214, 0.25, 0.1713], ["Sr", "4c", 0.3764, 0.25, 0.9327], ["Si", "4c", 0.2765, 0.25, 0.5728], ["S", "4c", 0.0229, 0.25, 0.9139], ["S", "4c", 0.1933, 0.25, 0.4069], ["S", "8d", 0.1748, 0.506, 0.6456]], "relaxed_in": "r²SCAN", "starting_structure": "a calculated one from the Open Quantum Materials Database"}, "ground_state": {"method": "r²SCAN", "program": "dft", "energy_above_hull_meV_per_atom": 46, "magnetic_order": "none"}, "notes_on_the_results": {"notes": ["Every transition is moved up by 0.53 eV, which makes the least direct gap 4.01 eV, as in HSE06. That is also its band gap.", "The transition across r²SCAN's least direct gap, at Γ, is forbidden or nearly so: its Kane energy 2|p|²/m is under 0.01 eV. The first transition at that point whose mean Kane energy is 1 eV or more lies 0.32 eV higher.", "Some polarisation reaches 1 per μm at 4.14 eV, and at 4.47 eV all of them do, a spread of 0.33 eV. By axis, it is first reached at 4.47 eV along a, 4.14 eV along b and 4.28 eV along c.", "Up to 11 eV, the mean ε₂, smoothed by 0.1 eV, has a peak of 8.3 at 6.9 eV.", "The onsets share the error of HSE06's gap. In our tests on crystals other than halides to which it gave 4 to 6 eV, HSE06 missed 14 measured band gaps by 0.4 eV on average, nearly always too narrow, and 28 edges of absorption by as much, either way.", "The remaining notes are on the crystal's structure and ground state.", "The crystal lies 46 meV per atom above another structure of this formula, one from the Materials Project in space group P2_1/m."]}, "run_times": {"this_property": ["HSE06 single point with band energies (28 atoms, 12 k-points, bands at 8 k-points): 33 s on 32 vCPUs (Intel Xeon).", "r²SCAN single point with independent-particle optics (28 atoms, 36 k-points, 18-point k-mesh for the optics, 261 bands, k·p interpolation between the k-points): 4.9 min on 4 vCPUs (Intel Xeon).", "r²SCAN single point with independent-particle optics (28 atoms, 36 k-points, 1 k-point for the optics, 96 empty bands): 81 s on 4 vCPUs (Intel Xeon).", "Together these used 43 vCPU-minutes."]}}